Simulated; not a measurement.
{"formula": "LiSrN", "space_group": "P4_2/mmc", "property": "band gap under pressure", "method": {"name": "r²SCAN, from cells of slightly less and more volume with the shape and atoms relaxed, at 0 K", "program": "dft", "known_error": "In our tests of r²SCAN on nine mostly stiff crystals without moments, the gap's dE/d ln V was on average 1.0 eV from the measured one and its dE/dP 7 meV per GPa, though a soft crystal's error per GPa can be many times that."}, "caution": "Some of these results are doubtful; see the notes after them.", "structure": {"cell": {"a": 3.911, "c": 7.059}, "sites": [["Li", "2a", 0, 0, 0], ["Sr", "2f", 0.5, 0.5, 0.25], ["N", "2c", 0, 0.5, 0]], "relaxed_in": "r²SCAN", "starting_structure": "a calculated one from the Materials Project"}, "values": {"gap_slope_with_pressure_meV_per_GPa": 9.0, "gap_slope_with_log_volume_eV": -0.52, "least_direct_gap_slope_with_log_volume_eV": -2.47, "hydrostatic_bulk_modulus_GPa": 58.3}, "ground_state": {"method": "r²SCAN", "program": "dft", "energy_above_hull_meV_per_atom": 0, "band_gap_eV": 0.63, "magnetic_order": "none"}, "notes_on_the_results": {"notes": ["With 2% less and more volume (steps of 0.02 in ln V), and the shape and atoms relaxed, the pressure changes by +1.21 and −1.12 GPa, which is a bulk modulus of 58.3 GPa. Each 1% of volume changes a by 0.34% and c by 0.31%.", "The r²SCAN gap changes by +10 meV when squeezed and by −11 meV when stretched, so dE/d ln V is −0.52 eV and dE/dP is 9.0 meV per GPa.", "The least direct gap changes by +49 meV when squeezed and by −49 meV when stretched, so its dE/d ln V is −2.47 eV and its dE/dP is 42.3 meV per GPa.", "A slope of under 1 eV in the volume is within the method's error, so even its sign is unsure.", "The remaining notes are on the crystal's structure and ground state.", "At its size, the gap in r²SCAN is typically 20 to 40% too narrow, by our tests, and can be under half the real one."]}, "run_times": {"this_property": ["r²SCAN relaxation in a fixed cell, 5 runs (6 atoms, 384 k-points, 1 step): 6 to 9 s each on 4 vCPUs (AMD EPYC), summing to 40 s.", "r²SCAN single point with band energies, 3 runs (6 atoms, 192 k-points, bands at 43 k-points): 7 to 8 s each on 4 vCPUs (AMD EPYC), summing to 22 s.", "Together these used 4.1 vCPU-minutes."]}}